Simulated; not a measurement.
{"formula": "Cs2Au3Sb4", "space_group": "Fmmm", "property": "orbital make-up of the electronic states", "method": {"name": "r²SCAN+rVV10, with Löwdin's projections of the states", "program": "our DFT code", "known_error": "In our tests on 61 crystals, our DFT code and VASP agreed within 0.05 eV on a centre and 1 point on a share nine times in ten, but another choice of orbitals often changes a share by 10 to 60% of itself, and typically moves a centre by 0.1 eV, or by 0.3 for an early metal's d and 0.7 for a metal's p."}, "notes": ["Our DFT code projects the states on free atoms' orbitals, made orthogonal by Löwdin's method, and our own script averages over energy, so counts and shares are approximate.", "A shell's centre is the mean energy of the middle 80% of its filled states, over all its element's atoms, and its marks are the means around their 10% and 90% points. Its count includes its share of the bonds, so a formally empty shell has one too.", "Energies are from the Fermi level, and states are counted down to −12 eV, or −17 for Cs 5p, Sb 5s and Sb 5p. A shell may have gaps between its marks, so its centre is a mean and needn't be a level. Weight in a distant band can pull a mark far out, and the centre too.", "Densities of states are of both spins, and are converged to about 5%, except beside narrow peaks and in dips. Those at the Fermi level are averaged over about 0.1 eV, so beside a steep edge they take in its tail.", "The empty d shell of Cs isn't projected on, though those of Ca, Sr and Ba are. So the other atoms' figures take in part of that weight, and can read up to about a fifth higher than they would beside one of those three.", "The rest of the states lies in shells that aren't named, such as most elements' outer s, or in no orbital, as between the atoms. Most metals' empty p shells aren't projected on, so their neighbours' counts and shares take in part of that weight.", "These states are calculated without spin–orbit coupling, which would split Au 5d, Cs 5p and Sb 5p."], "values": {"filled_shells": {"Cs 5p": {"electrons_per_atom": 6.0, "centre_eV": -9.8, "lower_mark_eV": -10.4, "upper_mark_eV": -9.3}, "Au 5d": {"electrons_per_atom": 9.6, "centre_eV": -4.86, "lower_mark_eV": -6.1, "upper_mark_eV": -3.7}, "Sb 5s": {"electrons_per_atom": 1.8, "centre_eV": -9.12, "lower_mark_eV": -11.2, "upper_mark_eV": -4.0}, "Sb 5p": {"electrons_per_atom": 3.7, "centre_eV": -2.59, "lower_mark_eV": -6.0, "upper_mark_eV": -0.6}}, "states_at_the_fermi_level_per_eV_per_atom": 0.25, "mean_states_per_eV_per_atom_in_ranges_from_the_fermi_level": {"−1.5 to 0 eV": 0.42, "−0.3 to 0 eV": 0.3, "0 to 0.3 eV": 0.26, "0 to 1.5 eV": 0.28}, "shares_at_the_fermi_level_percent": {"Sb 5p": 84, "Au 5d": 5, "Sb 5s": 3, "the rest": 8}, "states_at_the_fermi_level_per_eV_per_atom_of_its_element": {"Au 5d": 0.039, "Sb 5s": 0.016, "Sb 5p": 0.48}}, "structure": {"cell": {"a": 7.325, "b": 12.71, "c": 13.141}, "sites": [["Cs", "8i", 0, 0, 0.3589], ["Au", "4a", 0, 0, 0], ["Au", "8e", 0.25, 0.25, 0], ["Sb", "16m", 0, 0.1709, 0.1272]], "relaxed_in": "r²SCAN+rVV10", "starting_structure": "a calculated one from the Open Quantum Materials Database"}, "ground_state": {"method": "r²SCAN+rVV10", "program": "our DFT code", "energy_above_hull_meV_per_atom": 34, "magnetic_order": "none"}, "notes_on_the_results": {"notes": ["Within 1.5 eV of the Fermi level the density of states, per eV and atom and averaged over about 0.1 eV, is highest (0.83) at +1.45 eV. Within 1.5 eV of the Fermi level it is lowest (0.030) at +0.70 eV."]}, "run_times": {"this_property": ["Our DFT code, r²SCAN+rVV10 single point with density of states (9 atoms, 6×6×6 k-mesh, 12×12×12 k-mesh for the density of states): 67 s on 16 vCPUs (Intel Xeon)."]}}